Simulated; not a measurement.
{"formula": "Y5Sn2Bi2", "space_group": "Cmce", "property": "Bader charges", "method": {"name": "r²SCAN+rVV10, with Bader's analysis of the density", "program": "our DFT code", "known_error": "In our tests on over 100 crystals, our DFT code's and VASP's mean charges of an element differed by 0.01 e in the median, and by about 0.3 e at most, in perchlorates, where our DFT code's match a calculation with all the electrons."}, "notes": ["Sites are numbered by element in the order of the structure's list, and are given only where an element's atoms differ by 0.05 e or more.", "A Bader charge is not an oxidation state: in a salt it's usually smaller, and in an alloy it also counts how the atoms share the space.", "Our own script averages the atoms' charges, and gives any maximum of the density on a bond between two like atoms of a non-metal or metalloid to those atoms.", "Electrons between the atoms, as in an electride, count as an atom's unless the density has a maximum there.", "The values leave out spin–orbit coupling."], "caution": "The crystal's structure or ground state is in some doubt; see the notes after the results.", "structure": {"cell": {"a": 15.496, "b": 8.191, "c": 8.211}, "sites": [["Y", "4a", 0, 0, 0], ["Y", "16g", 0.132, 0.1642, 0.3366], ["Sn", "8f", 0, 0.1378, 0.6371], ["Bi", "8d", 0.2039, 0, 0]], "relaxed_in": "r²SCAN+rVV10", "starting_structure": "a calculated one from the Open Quantum Materials Database"}, "values": {"mean_charges_e": {"Y": 1.54, "Sn": -2.02, "Bi": -1.84}, "charges_of_unlike_sites_e": {"Y1": 1.48, "Y2": 1.56}, "mean_basin_volumes_Å3": {"Y": 18.3, "Sn": 39.0, "Bi": 45.6}}, "ground_state": {"method": "r²SCAN+rVV10", "program": "our DFT code", "energy_above_hull_meV_per_atom": 7, "magnetic_order": "ferromagnetic", "kind_of_order_is_decided_in_this_method": false}, "notes_on_the_results": {"notes": ["The remaining notes are on the crystal's structure and ground state.", "The magnetic order is undecided, since the lowest states are too close to rank with confidence. DFT often gives a metal weak moments that the real one lacks, so this one's may not be real."]}, "run_times": {"this_property": ["Our DFT code, r²SCAN+rVV10 single point with Bader charges (18 atoms, 200 k-points, spin-polarised): 94 s on 16 vCPUs (AMD EPYC)."]}}